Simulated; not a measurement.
{"formula": "Cs3Na(CO3)2", "space_group": "P-3m1", "property": "Bader charges", "method": {"name": "r²SCAN, with Bader's analysis of the density", "program": "our DFT code", "known_error": "In our tests on over 100 crystals, our DFT code's and VASP's mean charges of an element differed by 0.01 e in the median, and by about 0.3 e at most, in perchlorates, where our DFT code's match a calculation with all the electrons."}, "notes": ["A Bader charge is not an oxidation state: in a salt it's usually smaller, and in an alloy it also counts how the atoms share the space.", "Our own script averages the atoms' charges, and gives any maximum of the density on a bond between two like atoms of a non-metal or metalloid to those atoms.", "The remaining notes are on the crystal's structure and ground state.", "The gap in r²SCAN is typically 20 to 30% too narrow, by our tests."], "values": {"mean_charges_e": {"Cs": 0.87, "Na": 0.92, "C": 2.29, "O": -1.35}, "mean_basin_volumes_Å3": {"Cs": 33.9, "Na": 9.8, "C": 3.4, "O": 17.2}}, "structure": {"cell": {"a": 6.001, "c": 7.125}, "sites": [["Cs", "1a", 0, 0, 0], ["Cs", "2d", "1/3", "2/3", 0.2674], ["Na", "1b", 0, 0, 0.5], ["C", "2d", "1/3", "2/3", 0.7059], ["O", "6i", 0.2087, 0.7913, 0.705]], "relaxed_in": "r²SCAN", "starting_structure": "a calculated one from the Alexandria database"}, "ground_state": {"method": "r²SCAN", "program": "our DFT code", "energy_above_hull_meV_per_atom": 40, "magnetic_order": "none"}, "run_times": {"this_property": ["Our DFT code, r²SCAN single point with Bader charges (12 atoms, 180 k-points): 18 s on 4 vCPUs (Intel Xeon)."]}}